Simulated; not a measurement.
{"formula": "Na5H7Se4O18", "space_group": "P-1", "property": "Seebeck coefficient against doping and temperature", "of": {"carriers": "electrons"}, "method": {"name": "Boltzmann equation at a constant relaxation time, on HSE06's bands with spin–orbit coupling, as our own script fitted them to its levels and r²SCAN's", "program": "The DFT code and BoltzTraP2 26.3.1", "known_error": "In our only tests with gaps over 1 eV in r²SCAN, on three oxides and TiCoSb, whose gaps reach 2.2 eV, it fell short of all 14 measured coefficients, typically by a third. Our checks add no k-points between the lines that a note describes, so a value can occasionally be off by several times what they show, above all where many bands cross near an edge, as in a supercell."}, "notes": ["Each mass is that of one parabolic band with as many electrons and the same conductivity or Seebeck coefficient.", "The values without an axis are for grains of all orientations side by side. In so low a symmetry the axes are the conductivity's principal ones, which are found anew at each doping and temperature.", "While one sign of carrier conducts, the coefficient depends on how the relaxation time changes with energy, and not on its length. The second set of values has scattering in proportion to the density of states, which in doped crystals missed measurements by more, nearly always falling short, and sometimes had the wrong sign.", "The highest power factor is sought among the dopings of 10¹⁷ to 10²¹ per cm³ that give the coefficient the carriers' own sign, and leave the Fermi level within 0.5 eV of the gap.", "Doping only moves the Fermi level in the static crystal's bands, which is crude at 10²¹ per cm³. Phonon drag and polarons are left out, and whether the crystal can be so doped or so heated isn't calculated.", "The remaining notes are on the crystal's structure and ground state.", "The gap in r²SCAN is typically 20 to 30% too narrow, by our tests."], "caution": "Some of these results are doubtful; see the notes after them.", "values": {"net_doping_per_cm3": [1e+18, 1e+19, 1e+20, 1e+21], "seebeck_coefficient_microvolt_per_K": {"300 K": [-420, -228, -77, null], "600 K": [-511, -315, -137, null], "900 K": [-564, -367, -180, null]}, "seebeck_coefficient_with_scattering_by_density_of_states_microvolt_per_K": {"300 K": [-374, -185, -50, null], "600 K": [-462, -267, -97, null], "900 K": [-512, -316, -133, null]}, "seebeck_coefficient_by_axis_microvolt_per_K": {"best conducting": {"300 K": [-420, -229, -78, null], "600 K": [-512, -316, -138, null], "900 K": [-566, -369, -183, null]}, "second": {"300 K": [-420, -228, -77, null], "600 K": [-511, -314, -136, null], "900 K": [-564, -366, -181, null]}, "third": {"300 K": [-420, -228, -77, null], "600 K": [-511, -315, -136, null], "900 K": [-562, -365, -176, null]}}, "conductivity_over_relaxation_time_1e18_per_ohm_m_s": {"300 K": [0.049, 0.48, 4.6, null], "600 K": [0.047, 0.47, 4.5, null], "900 K": [0.045, 0.45, 4.3, null]}, "conductivity_over_relaxation_time_by_axis_1e18_per_ohm_m_s": {"best conducting": {"300 K": [0.05, 0.5, 4.8, null], "600 K": [0.049, 0.48, 4.7, null], "900 K": [0.047, 0.47, 4.5, null]}, "second": {"300 K": [0.048, 0.48, 4.6, null], "600 K": [0.046, 0.46, 4.4, null], "900 K": [0.044, 0.44, 4.2, null]}, "third": {"300 K": [0.047, 0.47, 4.5, null], "600 K": [0.045, 0.45, 4.4, null], "900 K": [0.043, 0.43, 4.2, null]}}, "fermi_level_above_the_conduction_band_bottom_eV": {"300 K": [-0.06, 0.01, 0.13, null], "600 K": [-0.18, -0.05, 0.11, null], "900 K": [-0.32, -0.13, 0.08, null]}, "conductivity_mass_in_electron_masses": {"300 K": [0.58, 0.58, 0.61, null], "600 K": [0.6, 0.61, 0.63, null], "900 K": [0.63, 0.63, 0.65, null]}, "seebeck_mass_in_electron_masses": {"300 K": [0.57, 0.57, 0.58, null], "600 K": [0.57, 0.57, 0.58, null], "900 K": [0.58, 0.58, 0.58, null]}, "highest_power_factor_over_relaxation_time_1e10_W_per_m_K2_s": {"300 K": 3.1, "600 K": 8.4, "900 K": 14}, "doping_at_that_power_factor_per_cm3": {"300 K": 4e+19, "600 K": 1e+20, "900 K": 2e+20}, "seebeck_coefficient_at_that_power_factor_microvolt_per_K": {"300 K": -128, "600 K": -140, "900 K": -144}, "gap_of_these_bands_eV": 5.72}, "structure": {"cell": {"a": 5.935, "b": 7.256, "c": 9.869, "alpha": 102.67, "beta": 98.87, "gamma": 100.46}, "sites": [["Na", "1a", 0, 0, 0], ["Na", "2i", 0.1325, 0.169, 0.397], ["Na", "2i", 0.3433, 0.2588, 0.8053], ["H", "1f", 0.5, 0, 0.5], ["H", "2i", -0.0482, 0.3278, 0.9175], ["H", "2i", 0.1478, 0.395, 0.0542], ["H", "2i", 0.2803, 0.5546, 0.6201], ["Se", "2i", 0.2493, 0.6885, 0.3724], ["Se", "2i", 0.413, 0.7976, 0.825], ["O", "2i", 0.0528, 0.8178, 0.3962], ["O", "2i", 0.0951, 0.3, 0.9631], ["O", "2i", 0.2194, 0.915, 0.7725], ["O", "2i", 0.2264, 0.5124, 0.4514], ["O", "2i", 0.2575, 0.6094, 0.2055], ["O", "2i", 0.3074, 0.5585, 0.7242], ["O", "2i", 0.3307, 0.1253, 0.2073], ["O", "2i", 0.4147, 0.7753, 0.9842], ["O", "2i", 0.4842, 0.1616, 0.5552]], "relaxed_in": "r²SCAN", "starting_structure": "a measured one from the Crystallography Open Database"}, "ground_state": {"method": "r²SCAN", "program": "dft", "energy_above_hull_meV_per_atom": 0, "magnetic_order": "none"}, "notes_on_the_results": {"notes": ["The bands are r²SCAN's, corrected by a fit to HSE06's own levels at 37 k-points. Near the edges the fit misses a point that is left out of it by about 2 meV, on average.", "The bands have a gap of 5.72 eV, against a gap of 4.40 eV in r²SCAN with spin–orbit coupling.", "Within 0.3 eV of their bottom, the conduction bands have minima at Γ (one valley).", "The sums count the calculated bands' states within 1.2 eV of the band edges, with BoltzTraP2's limit on the Fermi function's argument (fd._FD_XMAX) set to 60. For the second set, our script finds the mean squared velocity at each energy in bins of 0.005 meV, on up to eight randomly shifted k-meshes.", "BoltzTraP2 interpolated the bands from 898 k-points that symmetry leaves distinct, and misses further points near the edges by about 1 meV. The crystal's lattice planes lie up to 9.4 Å apart, so each k-point near a band edge was put on a line of 16 across the zone, at right angles to those planes. As a check, the sums were repeated with lines of half as many, and with a Fourier series that is smoother from one line to the next, each time with other random shifts. That changes the given tables of Seebeck coefficients and conductivities by 1% or less, with a coefficient's size taken as at least 86 μV/K and at most 500.", "A null Seebeck coefficient at one doping is where the Fermi level would lie over 0.5 eV beyond the gap, which wasn't calculated."]}, "run_times": {"this_property": ["r²SCAN+SOC single point with band energies, 6 runs (34 atoms, 30 k-points): from 15 s (bands at 7 k-points) to 2.0 min (bands at 42 k-points) on 16 vCPUs, summing to 6.2 min.", "Gaussian-process model of a hybrid's correction to the bands, 3 runs: 1 to 2 s each on 4 vCPUs (AMD EPYC), summing to 5 s.", "HSE06+SOC single point with band energies, 5 runs (34 atoms, 12 k-points, bands at 6 k-points, light settings): 2.1 to 4.1 min each on 32 vCPUs (Intel Xeon), summing to 14 min.", "r²SCAN+SOC single point with band energies, 11 runs (34 atoms, 30 k-points): from 71 s to 4.3 min (both of those: bands at 71 k-points) on 16 vCPUs (Intel Xeon), summing to 28 min.", "BoltzTraP2, band interpolation and Boltzmann transport, 3 runs (34 atoms, 20 bands): from 35 s (450 irreducible k-points) to 41 s (898 irreducible k-points) on 4 vCPUs (AMD EPYC), summing to 1.9 min.", "BoltzTraP2, band interpolation and search for valleys (34 atoms, 20 bands, 128 irreducible k-points): 5 s on 4 vCPUs (AMD EPYC).", "Together these used 17 vCPU-hours."]}}